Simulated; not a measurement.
{"formula": "Ti3TaPd2", "space_group": "P4/mmm", "property": "electric field gradients and quadrupole couplings", "method": {"name": "r²SCAN", "program": "our DFT code", "known_error": "In our tests on 74 crystals, none a known magnet or with a U, 83 quadrupole couplings lay typically 10% from the measured ones, but small ones can be far off, and in four salts with nearly degenerate d orbitals Fe's Mössbauer splittings were mostly 1.6 to 3 times too large."}, "notes": ["The gradients are for atoms at rest. Vzz is the tensor's principal value of largest size. A coupling is the size of eQVzz/h, for the isotope's tabulated quadrupole moment Q (Stone, IAEA, INDC(NDS)-0833, 2021). A site's number counts its element's sites in the structure's order.", "Spin–orbit coupling is left out, which can move the gradients at and beside Ta. In our tests it moved some heavy elements' by next to nothing, and Bi's in Bi₂Se₃ by over half.", "The gradient at Pd is what is left of large parts that cancel. In our repeats of gradients over 0.3 × 10²¹ V/m² that passed our other checks, our DFT code's and VASP's sizes differed by over a quarter at 3 of 36 sites of Pd and 12 of 55 of Pt.", "The remaining notes are on the crystal's structure and ground state.", "r²SCAN can give a metal moments that are too large, or that the real one lacks, and can choose the wrong order."], "caution": "Some of these results are doubtful; see the notes after them.", "values": {"sites": {"Ti1": {"Vzz_1e21_V_per_m2": -0.72, "asymmetry": 0.85, "Vzz_axis": "at right angles to c (towards a neighbouring Ti)", "isotope": "49Ti", "quadrupole_coupling_size_MHz": 4.28, "highest_NQR_line_MHz": 0.847}, "Ti2": {"Vzz_1e21_V_per_m2": 0.76, "asymmetry": 0.26, "Vzz_axis": "at 72° to its shortest bond (to Pd)", "isotope": "49Ti", "quadrupole_coupling_size_MHz": 4.56, "highest_NQR_line_MHz": 0.971}, "Ta": {"Vzz_1e21_V_per_m2": 15.5, "asymmetry": 0.04, "isotope": "181Ta", "quadrupole_coupling_size_MHz": 1191, "highest_NQR_line_MHz": 255}, "Pd": {"Vzz_1e21_V_per_m2": -5.08, "asymmetry": 0.04, "isotope": "105Pd", "quadrupole_coupling_size_MHz": 81.1, "highest_NQR_line_MHz": 24.3}}}, "structure": {"cell": {"a": 3.011, "c": 10.791}, "sites": [["Ti", "1a", 0, 0, 0], ["Ti", "2g", 0, 0, 0.3242], ["Ta", "1d", 0.5, 0.5, 0.5], ["Pd", "2h", 0.5, 0.5, 0.1698]], "relaxed_in": "r²SCAN", "starting_structure": "a calculated one from the Alexandria database"}, "ground_state": {"method": "r²SCAN", "program": "our DFT code", "energy_above_hull_meV_per_atom": 46, "magnetic_order": "antiferromagnetic", "kind_of_order_is_decided_in_this_method": false}, "notes_on_the_results": {"notes": ["At Ta and Pd, a coarser mesh of k-points may change the gradient by up to a quarter, or by 0.04 × 10²¹ V/m² where it is small.", "The gradients are those of the magnetic state, whose order, uneven filling of the orbitals or slight distortion can give a site a gradient or an asymmetry that the structure's symmetry forbids. Where it makes a site's atoms differ, the largest is given. Vzz runs from +14.9 to +15.5 at Ta and from −5.08 to −1.63 at Pd. An NQR line leaves out the hyperfine field of that order, which would split it.", "Where the asymmetry is near 1, Vzz's sign and axis say little.", "The remaining notes are on the crystal's structure and ground state.", "The magnetic order is undecided, since the lowest states are too close to rank with confidence.", "In its magnetic order, a distortion shifts atoms by up to 0.09 Å, which is averaged out in the structure that is given."]}, "run_times": {"this_property": ["Our DFT code, r²SCAN single point with electric field gradients, 2 runs (24 atoms, spin-polarised): 77 s (216 k-points) and 2.5 min (480 k-points) on 16 vCPUs (AMD EPYC)."]}}